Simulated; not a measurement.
{"formula": "C20H30Se", "space_group": "C2", "property": "spin–orbit splittings at the band edges", "method": {"name": "r²SCAN with spin–orbit coupling", "program": "dft", "known_error": "In our tests on 11 semiconductors with no atom heavier than tellurium, r²SCAN's split-off energies were typically 5% under the measured ones (in Carrier and Wei, arXiv:cond-mat/0403409), while its gaps are usually too narrow, and its spin splittings have had only one test against measurement (Sakano et al., arXiv:1205.3005)."}, "notes": ["The bands, and so the gap, were made self-consistent with spin–orbit coupling, with no atom moved.", "Coordinates of k are in the reciprocal axes of the conventional cell.", "The remaining notes are on the crystal's structure and ground state.", "In a crystal of molecules, the gap in r²SCAN+rVV10 was typically 35 to 45% narrower than by G₀W₀ in our tests."], "structure": {"cell": {"a": 11.121, "b": 6.768, "c": 12.137, "beta": 109.61}, "sites": [["C", "4c", 0.1014, 0, 0.3232], ["C", "4c", 0.1034, 0.4562, 0.7297], ["C", "4c", 0.1295, 0.0392, -0.0014], ["C", "4c", 0.1751, 0.756, 0.137], ["C", "4c", 0.1764, 0.3369, 0.663], ["C", "4c", 0.1876, 0.9476, 0.1149], ["C", "4c", 0.1973, 0.6748, 0.5747], ["C", "4c", 0.23, 0.5719, 0.7851], ["C", "4c", 0.2394, 0.0252, 0.3296], ["C", "4c", 0.2454, 0.6745, 0.2566], ["H", "4c", 0.0271, 0.546, 0.6713], ["H", "4c", 0.0497, 0.1385, 0.2956], ["H", "4c", 0.0511, 0.8851, 0.2622], ["H", "4c", 0.0677, 0.3769, 0.7907], ["H", "4c", 0.0816, 0.932, 0.9308], ["H", "4c", 0.097, 0.9632, 0.4096], ["H", "4c", 0.101, 0.715, 0.5707], ["H", "4c", 0.1173, 0.6567, 0.0695], ["H", "4c", 0.1226, 0.2801, 0.5759], ["H", "4c", 0.178, 0.6065, 0.2938], ["H", "4c", 0.192, 0.6169, 0.489], ["H", "4c", 0.1986, 0.1234, 0.9717], ["H", "4c", 0.191, 0.0544, 0.75], ["H", "4c", 0.2271, 0.7269, 0.8093], ["H", "4c", 0.254, 0.8104, 0.5892], ["Se", "2a", 0, 0.2382, 0]], "relaxed_in": "r²SCAN+rVV10", "starting_structure": "a measured one from the Crystallography Open Database"}, "values": {"r²SCAN_gap_without_the_coupling_eV": 3.89, "r²SCAN_gap_with_the_coupling_eV": 3.89, "valence_top_at": "near k = (0.08, 0.03, −0.5)", "conduction_bottom_at": "zone-boundary point k = (0.5, 0.5, 0)", "valence_spin_splitting_meV": 4, "valence_spin_splitting_coefficient_α_eV_Å": "under 0.05", "conduction_spin_splitting_meV": 0, "conduction_spin_splitting_coefficient_α_eV_Å": "under 0.05"}, "ground_state": {"method": "r²SCAN+rVV10", "program": "dft", "energy_above_hull_meV_per_atom": 139, "magnetic_order": "none"}, "notes_on_the_results": {"notes": ["Without the coupling, neither edge is a threefold level that lies clear of the other bands, so no split-off energy is given.", "Spins at the valence edge: the band's two branches lie 3.9 meV apart. The edge lies 0.056 Å⁻¹ from the zone-boundary point k = (0, 0, 0.5), where time reversal makes them meet, and under 1 meV higher than the band there. Near that point they have no splitting that is linear in k, or one with a coefficient under 0.05 eV Å. The fit gives about 0.038, which is too small to be resolved here.", "Spins at the conduction edge: the band's two branches lie within 1 meV of each other. Near the zone-boundary point k = (0.5, 0.5, 0) they have no splitting that is linear in k, or one with a coefficient under 0.05 eV Å. The fit gives about 0.035, which is too small to be resolved here.", "The remaining notes are on the crystal's structure and ground state.", "Its volume ends 6% smaller than in the measured structure from which it began. The calculation leaves out thermal and zero-point expansion."]}, "run_times": {"this_property": ["r²SCAN single point, 2 runs (51 atoms): 10 s (24 k-points) and 17 s (96 k-points) on 16 vCPUs (AMD EPYC).", "r²SCAN single point with band energies, 2 runs (51 atoms, 24 k-points): 18 s (bands at 52 k-points) and 23 s (bands at 74 k-points) on 16 vCPUs (AMD EPYC).", "r²SCAN+SOC single point with band energies (51 atoms, 24 k-points, with a search for the band edges over many further k-points): 74 s on 16 vCPUs (AMD EPYC).", "Together these used 38 vCPU-minutes."]}}